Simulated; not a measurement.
{"fragment": "Mo(N(CH3)2)4", "formula": "MoC8H24N4", "covered_by": "H*, 20 in the cell, or 11.4 a nm²", "face": "Mo(110)", "about": "Part of a network of reactions for the thermal atomic layer deposition of Mo on itself. The slab was cut from the crystal at rev-vdW-DF2's lattice (a = 3.149 Å), and is 6.7 Å thick, with its lowest 50% of atoms held. In rev-vdW-DF2's tests of this slab with Cl, CO and an adatom, a finer k-mesh than the energies' moved an energy of adsorption by up to 0.03 eV (1.5%), a wider cell (where the site was the same) by 0.02 eV (0.8%), and more held layers by 0.02 eV (0.9%), where the percentages are of those energies' mean size. ", "method": "Plane-wave PAW DFT in our DFT code. rev-vdW-DF2 made the structures and vibrations, from starts that learned potentials proposed, and r²SCAN+rVV10, optB88-vdW and RPBE are single points on those structures. optB88-vdW is close kin to rev-vdW-DF2, so their agreement shows little. RPBE has no dispersion, so it binds large fragments too weakly, to the slab and to each other. A star marks what is adsorbed. Energies are electronic, with no zero-point energy unless they say so. PET-MAD ran with D3 dispersion. The slab is Mo100, with its lowest 50 atoms held, in a cell of 1.75 nm² by 25 Å, with a dipole correction. Its k-mesh is 2×2 shifted for structures and 3×3 for energies, which are extrapolated from a Gaussian smearing of 0.2 eV. Each energy had a search for lower electronic states. rev-vdW-DF2's also tested for a magnet, and the other methods have spin only where it found one. In a bond or a structure the slab's atoms are marked (s) and the layer's (l), and z is from the slab's highest atom under the layer alone. Atoms count as bonded within 1.22 times the sum of their covalent radii plus 0.1 Å, and hollows of different stacking aren't told apart. Wavenumbers are with the slab held still, so by the reduced mass the stretch of a bond to one of its atoms is too low, by up to about half where that atom is much the lighter. The layer is held still too, so the stretch of a heavy atom's bond to one of its light atoms can be several times too low. The layer's copies are spectators, and whatever the equation names is added to them. Every structure has that same count, which stay whole on the slab but are arranged anew, and its energy is taken against the layer alone, as its own search arranged it, which needn't be the lowest way. What is added can squeeze the spectators into the rest of a small cell, which can cost more than on a wide face at this coverage. Only a metal atom that is added, bare or in a complex, may bond to spectators, and not if one of its ligands is their like. Any other bond to one counts as another species, and so as another step. Whether such a layer would form, or last at a process's temperature, isn't tested here.", "the_layer_alone_in_rev-vdW-DF2": {"copies_by_their_bonds": {"H to 3 Mo": 20}}, "known_errors": ["Against 9 binding energies of H, O and small molecules on Ru, Rh and Ir, derived from measurements, the mean absolute error was 0.33 eV (29% of the mean size) in rev-vdW-DF2, 0.49 (43%) in r²SCAN+rVV10, 0.33 (29%) in optB88-vdW and 0.29 (25%) in RPBE. In rev-vdW-DF2, all of them were too strong. RPBE's error is mostly that of NH₃ and two alkanes, which it binds too weakly or not at all. In rev-vdW-DF2, 7 differences between them of over 0.2 eV (0.61 on average) were 25% off, and 100% had the right sign. So rev-vdW-DF2 missed our pass mark (0.2 eV and 25%, with differences under 50% off and 85% right in sign). Trends between faces are barely tested. No measured case had a halogen, a precursor or a large ligand, or was on Mo or a compound.", "In all 26 whole reactions that were checked against tabulated enthalpies (of metal halides, carbonyls and RuO₄), all four methods put the way from the gaseous precursor to the film too far uphill, by a mean 1.6 to 1.9 eV a molecule (47% to 57% of the mean size). Their spread doesn't show this error, and how it's shared among the steps is unknown.", "That check is of clean faces. Among spectators only two values were checked, water's binding among O on Ru and CO's barrier to burning among O on Rh (with 0.44 of a layer, against the measured 0.5), and the mean absolute error was 0.18 eV (20% of the mean size) in rev-vdW-DF2, 0.33 (37%) in r²SCAN+rVV10, 0.18 (21%) in optB88-vdW and 0.27 (30%) in RPBE. These are too few for a pass.", "A lower arrangement may exist. A fragment that is no step's reactant has seldom had such a start.", "Of 161 random states and tops on covered faces, a search twice as long from another seed found one lower by over 0.1 eV for 29 (18%), by 1.12 eV at most, and only a higher one for 25. It found one for 1 of the 2 that had none.", "In 14 random cases with no spin in the narrower cells, VASP's r²SCAN+rVV10 gave the saddles' heights over their two ends within 0.008 eV of this program's on average (1.0% of their mean size), and 0.04 eV at worst."], "search": "The learned potential PET-MAD relaxed 56 starts, and then 32 changes to the lowest. The starts brought the free molecule down onto the layer or into a hole in it, or took its poses from the clean face, so a lower form may lie behind a barrier. Some were set aside, as it broke up (2 starts). Another learned potential relaxed the lowest again. DFT relaxed 4 of the proposed structures.", "reaction": "Mo(N(CH3)2)4(g) → Mo(N(CH3)2)4*", "its_energy_eV": {"covered": {"rev-vdW-DF2": -2.92, "r²SCAN+rVV10": -3.31, "optB88-vdW": -2.95, "RPBE": 0.43, "range": "3.74 eV, 156% of their mean size (0.39 eV without RPBE)", "signs": "differ, but only by RPBE's"}, "clean": {"rev-vdW-DF2": -4.01, "r²SCAN+rVV10": -4.4, "optB88-vdW": -3.98, "RPBE": -0.48}}, "rise_from_the_clean_face_eV": {"rev-vdW-DF2": 1.09, "r²SCAN+rVV10": 1.1, "optB88-vdW": 1.03, "RPBE": 0.9, "range": "0.20 eV, 19% of their mean size (0.07 eV without RPBE)", "signs": "agree"}, "entrance": "PET-MAD pressed the molecule through the layer onto the slab and lifted it off in several ways, and DFT relaxed only the highest point of the lowest one or two, with the height of its centre held and springs that keep its bonds from stretching far, which can raise it. A point whose layer then moved by over 0.8 Å is passed over, so the easiest way in may be lower. It lay 2.3 Å from the slab, and at -1.05 eV against the free molecule in rev-vdW-DF2. So no clear barrier over the gas was seen, but the potential may hide one further in.", "in_rev-vdW-DF2": {"bonded": "Mo to 3 Mo; N to 1 Mo (×3)", "bonded_on_the_clean_face": "Mo to 4 Mo; N to 1 Mo (×3)", "bonds_to_the_slab_Å": {"Mo1–Mo(s)": [2.73, 2.91, 2.95], "N6–Mo(s)": [2.25], "N15–Mo(s)": [2.27], "N24–Mo(s)": [2.21]}, "own_bonds_Å": {"Mo1–N6": 2.08, "C2–N6": 1.48, "N6–C7": 1.48, "Mo1–N15": 2.06, "C11–N15": 1.48, "N15–C16": 1.48, "Mo1–N24": 2.12, "C20–N24": 1.48, "N24–C25": 1.48, "Mo1–N33": 2.06, "C29–N33": 1.46, "N33–C34": 1.45}, "bader_charge_e": -0.31, "bader_charges_e": {"Mo1": 1.41, "C2": 0.29, "N6": -1.09, "C7": 0.29, "C11": 0.28, "N15": -1.08, "C16": 0.29, "C20": 0.27, "N24": -1.07, "C25": 0.28, "C29": 0.32, "N33": -1.03, "C34": 0.34}, "work_function_eV": {"the_layer_alone": 4.84, "with_it": 3.45}, "wavenumbers_cm-1": "57 64 69 85 109 116 124 139 151 164 173 177 195 202 210 217 225 232 247 251 265 277 279 293 312 321 330 355 364 380 402 446 470 478 480 514 524 541 553 880 883 894 914 977 984 985 1017 1034 1042 1049 1052 1071 1078 1087 1095 1098 1104 1108 1113 1169 1171 1177 1204 1358 1364 1366 1373 1383 1386 1393 1394 1402 1403 1406 1408 1413 1416 1421 1422 1429 1435 1437 1441 1451 1452 1460 1462 2835 2836 2848 2854 2870 2873 2876 2882 2882 2901 2941 2953 2956 2957 2960 2961 3015 3021 3035 3040 3066 3094 3099 3111", "to_the_nearest_spectators_Å": ["H27–H(l) 2.05", "H3–H(l) 2.05", "H23–H(l) 2.10"], "structure_Å": "Mo1 0.00 0.00 2.59; C2 -0.73 2.91 3.02; H3 -1.74 2.54 2.82; H4 -0.66 3.93 2.59; H5 -0.56 3.00 4.11; N6 0.31 2.05 2.40; C7 1.58 2.49 3.03; H8 1.71 3.57 2.85; H9 2.44 1.99 2.57; H10 1.56 2.29 4.11; C11 -1.84 -2.28 3.18; H12 -2.85 -2.71 3.08; H13 -1.15 -2.98 2.70; H14 -1.59 -2.18 4.25; N15 -1.82 -0.96 2.52; C16 -2.93 -0.19 3.12; H17 -3.89 -0.60 2.75; H18 -2.90 0.87 2.83; H19 -2.91 -0.29 4.22; C20 1.57 -2.64 2.95; H21 2.43 -3.24 2.60; H22 1.58 -2.66 4.05; H23 0.66 -3.12 2.59; N24 1.69 -1.27 2.41; C25 2.98 -0.76 2.91; H26 3.10 -0.90 4.00; H27 3.80 -1.32 2.43; H28 3.11 0.30 2.69; C29 -0.79 0.72 5.41; H30 -1.53 1.22 4.77; H31 -1.34 0.07 6.11; H32 -0.29 1.50 6.02; N33 0.19 -0.05 4.63; C34 1.08 -0.63 5.62; H35 0.50 -1.22 6.37; H36 1.83 -1.29 5.19; H37 1.61 0.15 6.19; Mo(s) -1.54 -0.98 0.27; Mo(s) 1.16 -0.92 0.29; Mo(s) 0.32 1.63 0.20; H(l) 5.17 -1.85 1.00; H(l) -2.10 3.23 0.93; H(l) 0.58 -4.48 0.99"}, "doubts": ["Some of these results are doubtful; see the notes after them."], "notes_on_the_results": {"doubts": ["In rev-vdW-DF2 1 of 4 starts of Mo(N(CH3)2)4* on the clean face didn't stay as they were. The lowest of those became Mo(N(CH3)2)3* + N(CH3)2*, 0.15 eV above the given state, which may be short-lived."]}, "run_times": ["a search for a fragment's layers with the learned potential PET-MAD (142 atoms): 2,122 s on 16 vCPUs (AMD EPYC).", "anneals by molecular dynamics, and relaxations with a learned potential, and not DFT (120 atoms): 104 s on one shared H100.", "relaxations with a learned potential, and not DFT, 2 runs (120 to 157 atoms): 1 to 6 s each on one shared H100.", "rev-vdW-DF2 relaxation of a slab in our DFT code, 8 runs (120 to 157 atoms): 72 to 446 s each on 16 vCPUs (AMD EPYC).", "rev-vdW-DF2 single point on a slab in our DFT code, with a search for lower electronic states, 6 runs (120 to 157 atoms): 46 to 734 s each on 16 vCPUs (AMD EPYC).", "a search for a fragment's poses with the learned potential PET-MAD (137 atoms): 849 s on 16 vCPUs (AMD EPYC).", "a search for a fragment's poses among spectators with the learned potential PET-MAD, 2 runs (157 atoms): 1,043 to 1,147 s each on 16 vCPUs (AMD EPYC).", "r²SCAN+rVV10 single point on a slab in our DFT code, with a search for lower electronic states, 3 runs (120 to 157 atoms): 262 to 324 s each on 16 vCPUs (AMD EPYC).", "optB88-vdW single point on a slab in our DFT code, with a search for lower electronic states, 3 runs (120 to 157 atoms): 72 to 132 s each on 16 vCPUs (AMD EPYC).", "RPBE single point on a slab in our DFT code, with a search for lower electronic states, 3 runs (120 to 157 atoms): 77 to 83 s each on 16 vCPUs (AMD EPYC).", "a run of our DFT code that needed more memory (157 atoms): 311 s on 16 vCPUs (AMD EPYC).", "rev-vdW-DF2 single point on a slab in our DFT code, with a search for lower electronic states, 2 runs (157 atoms): 369 to 728 s each on 32 vCPUs (AMD EPYC, Intel Xeon).", "rev-vdW-DF2 force constants of an adsorbate by finite differences in our DFT code, 7 runs (157 atoms): 983 to 1,197 s each on 16 vCPUs (AMD EPYC).", "rev-vdW-DF2 relaxation with a molecule's height held in our DFT code, with the learned potential PET-MAD choosing the steps, 2 runs (157 atoms): 593 to 1,528 s each on 16 vCPUs (AMD EPYC).", "r²SCAN+rVV10 single point on a slab in our DFT code, with a search for lower electronic states (157 atoms): 2,178 s on 32 vCPUs (Intel Xeon).", "optB88-vdW single point on a slab in our DFT code, with a search for lower electronic states (157 atoms): 463 s on 32 vCPUs (AMD EPYC).", "RPBE single point on a slab in our DFT code, with a search for lower electronic states (157 atoms): 659 s on 32 vCPUs (Intel Xeon)."]}